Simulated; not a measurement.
{"formula": "MgRuGe4", "space_group": "I4/mcm", "property": "optical response and colour of a metal", "method": {"name": "r²SCAN", "program": "dft", "known_error": "In our tests on 21 metals, its reflectance near 633 nm missed the measured one by 4 percentage points in the median, but by 19 to 28 in copper, TiN and AuAl₂, and in an earlier test by 38 in VN."}, "notes": ["The spectrum is that of independent particles, without local fields or spin–orbit coupling. The free electrons' damping isn't calculated, but taken as 0.1 eV. The transitions between bands are smeared by 0.1 eV, and their lifetimes, which would smooth peaks and dips, are left out.", "A reflectance is a flat surface's at normal incidence, and the colour is that of its mirror reflection in daylight. They and ε are means over polarisations. The film is free-standing and has that mean ε, and the sunlight is AM1.5G. The sphere is far smaller than the wavelength, and a value for a range is a mean over photon energy.", "The lowest plasmon is taken as the first energy at which ε₁ rises through zero with an ε₂ under 2, or under 5 if that zero is sharp. The strongest peak of energy loss can lie far higher. Over 8 eV ε₁ often grazes zero, so the plasmon can be many eV wide, and another zero could have counted. Its energy hasn't been tested against measurement."], "caution": "Some of these results are doubtful; see the notes after them.", "structure": {"cell": {"a": 6.203, "c": 10.557}, "sites": [["Mg", "4c", 0, 0, 0], ["Ru", "4a", 0, 0, 0.25], ["Ge", "16l", 0.1461, 0.6461, 0.1432]], "relaxed_in": "r²SCAN", "starting_structure": "a calculated one, made by putting other elements into a structure from the Materials Project or the Crystallography Open Database and relaxing it with the learned potential PET-OMat"}, "values": {"unscreened_plasma_energy_of_free_electrons_eV": 3.36, "least_unscreened_plasma_energy_over_polarisations_eV": 1.47, "polarisation_of_plasmon_and_onset": "along c", "lowest_plasmon_eV": 18.25, "interband_onset_eV": null, "reflectance_percent": {"450 nm": 57, "550 nm": 55, "633 nm": 58, "650 nm": 58}, "permittivity_at_633_nm": {"ε1": 11, "ε2": 25}, "interband_ε2": {"0.5 eV": 14, "0.75 eV": 18, "1 eV": 19, "1.25 eV": 27, "1.5 eV": 27, "2 eV": 25, "3 eV": 20, "5 eV": 15}, "colour_CIELAB": {"L*": 80, "a*": 2, "b*": 0, "C*": 2}, "sunlight_absorbed_by_an_opaque_piece_percent": 43, "daylight_through_a_10_nm_film_percent": 19, "width_of_hyperbolic_range_eV": 0.23, "absorption_of_a_small_sphere_in_water_um2_per_um3": {"400 to 700 nm": 9.7, "700 to 1350 nm": 2.2}, "mean_interband_ε2_from_800_to_2500_nm": 21}, "ground_state": {"method": "r²SCAN", "program": "dft", "energy_above_hull_meV_per_atom": 72, "magnetic_order": "none"}, "notes_on_the_results": {"notes": ["The free electrons' plasma energy is 3.36 eV (1.5 across c and 5.4 along c). The plasmon is given for light polarised along c, where the crystal conducts best. That polarisation's ε₁ first rises through zero at 3.22 eV, but with an ε₂ of 13 that is too damped to count as a plasmon. The lowest zero that is sharp, or has little loss, is the plasmon at 18.25 eV.", "Up to 8 eV, the mean ε₂ of the transitions between bands has local peaks of 29 at 1.4 eV and 26 at 2.6 eV. For light polarised along c, the ε₂ of the transitions between bands is already over 1 at 0.3 eV, the lowest energy that is looked at, so no onset is given. A clear window, in which it stays under 1 just above the plasmon, is looked for only where the plasmon lies under 5 eV.", "At 633 nm, by axis, ε is 22 + 25i across c and −13 + 25i along c. Depending on the polarisation, it reflects 53% across c and 68% along c, a contrast of 15 points.", "The absorption of a small sphere of it in water has no strong, clear peak between 0.5 and 5 eV, but rises to 33 μm² per μm³ by 5 eV. The sphere's plasmon needs ε₁ near −3.5 and a small ε₂.", "From 0.36 eV to 0.59 eV the crystal is hyperbolic: ε₁ is negative for one polarisation and positive for another, and in both larger in size than ε₂. The loss matters least at 0.48 eV, where ε is 18 + 5.5i across c and −109 + 62i along c. Its lower end is set by the positive ε₁, and just beyond it ε is 10 + 11i across c. Its upper end is set by the negative ε₁, and just beyond it ε is −43 + 46i along c.", "Its free electrons move almost only along one direction. Such a metal often opens a gap by a Peierls distortion, which needs a larger cell or less symmetry than the relaxation allows."]}, "run_times": {"this_property": ["r²SCAN single point with independent-particle optics (12 atoms, 288 k-points, 144-point k-mesh for the optics, 154 bands, k·p interpolation between the k-points): 92 s on 4 vCPUs (AMD EPYC)."]}}